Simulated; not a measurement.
{"formula": "Rh3Te4", "space_group": "C2/m", "property": "plasma frequency and Fermi velocity", "method": {"name": "r²SCAN", "program": "The DFT code and BoltzTraP2 26.3.1", "known_error": "In our tests on 28 metals, its plasma frequencies missed the measured ones by 13% in the median and were mostly too high, most of all in the magnets Fe and FeSn, at 1.7 and 2.6 times the measured."}, "notes": ["BoltzTraP2 interpolated the bands from 1009 irreducible k-points. The sums over the Fermi surface are at 300 K, without spin–orbit coupling. The plasma frequency is Drude's, unscreened. All electrons are taken to have one mean free path λ, which isn't calculated. Correlations that make electrons heavier are left out."], "values": {"plasma_frequency_eV": 3.53, "rms_fermi_velocity_1e5_m_per_s": 5.08, "resistivity_times_mean_free_path_1e-16_ohm_m2": 21.6, "lowest_plasma_frequency_eV": 3.02, "highest_plasma_frequency_eV": 3.87, "resistivity_times_mean_free_path_along_best_axis_1e-16_ohm_m2": 18.1, "resistivity_times_mean_free_path_along_worst_axis_1e-16_ohm_m2": 28.7}, "structure": {"cell": {"a": 13.037, "b": 3.973, "c": 6.873, "beta": 119.12}, "sites": [["Rh", "2a", 0, 0, 0], ["Rh", "4i", 0.2648, 0, 0.2817], ["Te", "4i", 0.1217, 0, 0.4532], ["Te", "4i", 0.3661, 0, 0.0209]], "relaxed_in": "r²SCAN", "starting_structure": "a calculated one from the Materials Project"}, "ground_state": {"method": "r²SCAN", "program": "dft", "energy_above_hull_meV_per_atom": 0, "magnetic_order": "none"}, "notes_on_the_results": {"notes": ["The plasma frequency is 3.87 eV along b, 3.64 at 5° from the normal to the bc plane and 3.02 at 5° from c, with a root mean square of 3.53.", "The resistivity times λ is 18.1 × 10⁻¹⁶ Ω m² along b, 20.4 at 11° from the normal to the bc plane and 28.7 at 11° from c, with a harmonic mean of 21.6."]}, "run_times": {"this_property": ["r²SCAN single point with band energies, 5 runs (7 atoms, 288 k-points): from 6 s (bands at 137 k-points) to 24 s (bands at 1,009 k-points) on 16 vCPUs, summing to 77 s.", "BoltzTraP2, band interpolation and Boltzmann transport, 3 runs (7 atoms, 5 bands): from 3 s (137 irreducible k-points) to 6 s (1,009 irreducible k-points) on 4 vCPUs (AMD EPYC), summing to 14 s.", "Together these used 21 vCPU-minutes."]}}